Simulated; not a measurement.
{"formula": "KCr5S8", "space_group": "C2/m", "property": "electric field gradients and quadrupole couplings", "method": {"name": "r²SCAN", "program": "dft", "known_error": "In our tests on 74 crystals, none a known magnet or with a U, 83 quadrupole couplings lay typically 10% from the measured ones, but small ones can be far off, and in four salts with nearly degenerate d orbitals Fe's Mössbauer splittings were mostly 1.6 to 3 times too large."}, "notes": ["The gradients are for atoms at rest. Vzz is the tensor's principal value of largest size. A coupling is the size of eQVzz/h, for the isotope's tabulated quadrupole moment Q (Stone, IAEA, INDC(NDS)-0833, 2021). A site's number counts its element's sites in the structure's order.", "The gradients are those of the magnetic state, whose order, uneven filling of the orbitals or slight distortion can give a site a gradient or an asymmetry that the structure's symmetry forbids. Where it makes a site's atoms differ, the largest is given. An NQR line leaves out the hyperfine field of that order, which would split it.", "The remaining notes are on the crystal's structure and ground state.", "r²SCAN can choose the wrong magnetic order, or give one to a crystal that really has none."], "caution": "Some of these results are doubtful; see the notes after them.", "structure": {"cell": {"a": 17.772, "b": 3.489, "c": 8.675, "beta": 105.01}, "sites": [["K", "2a", 0, 0, 0], ["Cr", "2d", 0, 0.5, 0.5], ["Cr", "4i", 0.1571, 0, 0.4785], ["Cr", "4i", 0.2051, 0, 0.8327], ["S", "4i", 0.0746, 0, 0.6541], ["S", "4i", 0.2616, 0, 0.345], ["S", "4i", 0.3293, 0, 0.0141], ["S", "4i", 0.4145, 0, 0.675]], "relaxed_in": "r²SCAN", "starting_structure": "a measured one from the Crystallography Open Database"}, "values": {"sites": {"K": {"Vzz_1e21_V_per_m2": 1.99, "asymmetry": 0.71, "Vzz_axis": "along b (towards a neighbouring K)", "isotope": "39K", "quadrupole_coupling_size_MHz": 2.9, "highest_NQR_line_MHz": 1.57}, "Cr1": {"Vzz_1e21_V_per_m2": -2.15, "asymmetry": 0.45, "isotope": "53Cr", "quadrupole_coupling_size_MHz": 7.79, "highest_NQR_line_MHz": 4.03}, "Cr2": {"Vzz_1e21_V_per_m2": -0.7, "asymmetry": 0.01, "isotope": "53Cr", "quadrupole_coupling_size_MHz": 2.55, "highest_NQR_line_MHz": 1.28}, "Cr3": {"Vzz_1e21_V_per_m2": -1.5, "asymmetry": 0.19, "isotope": "53Cr", "quadrupole_coupling_size_MHz": 5.45, "highest_NQR_line_MHz": 2.74}, "S1": {"Vzz_1e21_V_per_m2": 2.56, "asymmetry": 0.22, "isotope": "33S", "quadrupole_coupling_size_MHz": 4.29, "highest_NQR_line_MHz": 2.16}, "S2": {"Vzz_1e21_V_per_m2": -2.18, "asymmetry": 0.32, "isotope": "33S", "quadrupole_coupling_size_MHz": 3.65, "highest_NQR_line_MHz": 1.86}, "S3": {"Vzz_1e21_V_per_m2": -2.56, "asymmetry": 0.66, "isotope": "33S", "quadrupole_coupling_size_MHz": 4.3, "highest_NQR_line_MHz": 2.3}, "S4": {"Vzz_1e21_V_per_m2": 2.72, "asymmetry": 0.89, "isotope": "33S", "quadrupole_coupling_size_MHz": 4.56, "highest_NQR_line_MHz": 2.56}}}, "ground_state": {"method": "r²SCAN", "program": "dft", "energy_above_hull_meV_per_atom": 0, "magnetic_order": "antiferromagnetic"}, "notes_on_the_results": {"notes": ["Where the asymmetry is near 1, Vzz's sign and axis say little.", "The remaining notes are on the crystal's structure and ground state.", "Against the structure on which the magnetic orders were first compared, the lowest one's relaxation strains the crystal by up to 1.4% and shifts atoms by up to 0.09 Å.", "Without a U, the gap in r²SCAN of a compound with moments on an open d shell can be several times too narrow."]}, "run_times": {"this_property": ["r²SCAN single point with electric field gradients (28 atoms, 96 k-points, spin-polarised): 34 s on 16 vCPUs (AMD EPYC)."]}}